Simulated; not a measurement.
{"formula": "CsK2MoS4", "space_group": "Fmm2", "property": "electric field gradients and quadrupole couplings", "method": {"name": "r²SCAN+rVV10", "program": "dft", "known_error": "In our tests on 74 crystals, none a known magnet or with a U, 83 quadrupole couplings lay typically 10% from the measured ones, but small ones can be far off, and in four salts with nearly degenerate d orbitals Fe's Mössbauer splittings were mostly 1.6 to 3 times too large."}, "notes": ["The gradients are for atoms at rest. Vzz is the tensor's principal value of largest size. A coupling is the size of eQVzz/h, for the isotope's tabulated quadrupole moment Q (Stone, IAEA, INDC(NDS)-0833, 2021). A site's number counts its element's sites in the structure's order.", "The remaining notes are on the crystal's structure and ground state.", "r²SCAN+rVV10 can choose the wrong magnetic order, or give one to a crystal that really has none."], "caution": "The crystal's structure or ground state is in some doubt; see the notes after the results.", "structure": {"cell": {"a": 9.982, "b": 11.701, "c": 8.349}, "sites": [["Cs", "4a", 0, 0, 0], ["K", "8b", 0.25, 0.25, 0.1024], ["Mo", "4a", 0, 0, 0.4986], ["S", "8c", 0, 0.1659, 0.3586], ["S", "8d", 0.1782, 0, 0.6587]], "relaxed_in": "r²SCAN+rVV10", "starting_structure": "a calculated one from the Alexandria database"}, "values": {"sites": {"Cs": {"Vzz_1e21_V_per_m2": 12.7, "asymmetry": 0.66, "isotope": "133Cs", "quadrupole_coupling_size_MHz": 1.06, "highest_NQR_line_MHz": 0.216}, "K": {"Vzz_1e21_V_per_m2": -3.01, "asymmetry": 0.04, "isotope": "39K", "quadrupole_coupling_size_MHz": 4.39, "highest_NQR_line_MHz": 2.19}, "Mo": {"Vzz_1e21_V_per_m2": 10.5, "asymmetry": 0.48, "isotope": "95Mo", "quadrupole_coupling_size_MHz": 5.59, "highest_NQR_line_MHz": 1.61}, "S1": {"Vzz_1e21_V_per_m2": -3.81, "asymmetry": 0.57, "isotope": "33S", "quadrupole_coupling_size_MHz": 6.39, "highest_NQR_line_MHz": 3.36}, "S2": {"Vzz_1e21_V_per_m2": -4.13, "asymmetry": 0.67, "isotope": "33S", "quadrupole_coupling_size_MHz": 6.93, "highest_NQR_line_MHz": 3.71}}}, "ground_state": {"method": "r²SCAN+rVV10", "program": "dft", "energy_above_hull_meV_per_atom": 42, "magnetic_order": "antiferromagnetic"}, "notes_on_the_results": {"notes": ["Among the atoms of K, Vzz lies along 4 different directions.", "The gradients are those of the magnetic state, whose order, uneven filling of the orbitals or slight distortion can give a site a gradient or an asymmetry that the structure's symmetry forbids. Where it makes a site's atoms differ, the largest is given. Vzz runs from −3.01 to −2.73 at K, from −7.9 to +10.5 at Mo, from −3.81 to −3.33 at S1 and from −4.13 to −4.00 at S2. An NQR line leaves out the hyperfine field of that order, which would split it.", "The remaining notes are on the crystal's structure and ground state.", "In its magnetic order, a distortion strains the crystal by up to 0.3% and shifts atoms by up to 0.07 Å, which is averaged out in the structure that is given.", "Calculated moments can open a gap as narrow as this crystal's in one that is really a metal, as r²SCAN's do in TaSe₂, though a real gap may also be wider."]}, "run_times": {"this_property": ["r²SCAN+rVV10 single point with electric field gradients (32 atoms, 128 k-points, spin-polarised): 23 min on 16 vCPUs (Intel Xeon)."]}}